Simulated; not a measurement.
{"series": "N between two crystals of Al3Sc(111)", "what_changes": "its amount", "about": "These values are gathered from the members' own records, and the series may have further members that aren't given here. A pair of members is compared in the methods that have both. The methods disagree on it if two put it in opposite orders, each by more than any stated margin, and it's otherwise too close to tell if one is within that margin. Signs are counted likewise. A percentage is null where the mean size is within the margin. Agreement between methods doesn't show that they're right.", "quantities": [{"quantity": "the specific resistance at 300 K, in fΩ m²", "methods_and_checks": ["Landauer transmission at zero bias between perfect leads, by plane-wave DFT, with every method on one structure. The value is 1/G − (1/G₁ + 1/G₂)/2, where G₁ and G₂ are the ballistic conductances of the two leads alone. A join with foreign atoms is in the lowest form that was found with the conductors' faces free to rearrange, and not as a process would leave it. Leads of one conductor are aligned or twinned, so their clean join has no ordinary grain boundary and little or no resistance, whereas two conductors' has its own. Its values can differ twofold between nearly tied forms, or between repeats. This method missed its lab check. On sharp joins of 27 pairs of elemental metals, the main method differed from the resistances measured in cold, mostly sputtered multilayers by a factor of 1.8 on average, with 16 too high, and several off by over threefold. A magnet counted by a quarter of the sum of its two spins' resistances. Without the 4 pairs that mix most in those samples the mean factor was 1.6. Where two pairs' measurements differ by over 75%, it ordered them rightly 83% of the time. Through a layer of h-BN it was many orders of magnitude under the one measurement, whose transferred sheet may not have been in clean contact. We found no usable measurement for a conducting liner, a residue or a compound's join."], "members": [{"member": "about 3 N atoms per nm²", "note": "It has 3.5 per nm². From the bottom up, the repeat's layers of atoms around the N are 9 Al + 3 Sc / 9 Al + 3 Sc / 3 N / 9 Al + 3 Sc / 9 Al + 3 Sc, with 2.4, 1.3, 1.1 and 2.4 Å between their mean heights. The plane there that the fewest bonds between the leads' atoms cross has 97% as many as in the lower crystal, counting a bond as fading from 2.98 to 3.32 Å. Other forms, in r²SCAN: 1.53 (0.01 J/m² higher) and 1.18 (0.01 J/m² higher).", "r²SCAN": 1.7, "PBEsol": 1.69, "LAK": 1.71}, {"member": "about 7.5 N atoms per nm²", "note": "It has 8.1 per nm². From the bottom up, the repeat's layers of atoms around the N are 9 Al + 3 Sc / 9 Al + 3 Sc / 7 N / 9 Al + 3 Sc / 9 Al + 3 Sc, with 2.4, 1.2, 1.2 and 2.4 Å between their mean heights. The plane there that the fewest bonds between the leads' atoms cross has 92% as many as in the lower crystal, counting a bond as fading from 2.98 to 3.32 Å. Other forms, in r²SCAN: 2.14 (0.03 J/m² higher) and 2.53 (0.08 J/m² higher).", "r²SCAN": 2.47, "PBEsol": 2.35, "LAK": 2.52}, {"member": "about 12 N atoms per nm²", "note": "It has 11.5 per nm². From the bottom up, the repeat's layers of atoms around the N are 9 Al + 3 Sc / 9 Al + 3 Sc / 9 N / 9 Al + 3 Sc / 1 N / 9 Al + 3 Sc / 9 Al + 3 Sc, with 2.4, 1.3, 1.3, 1.1, 1.3 and 2.4 Å between their mean heights. The plane there that the fewest bonds between the leads' atoms cross has 62% as many as in the lower crystal, counting a bond as fading from 2.98 to 3.32 Å. Other forms, in r²SCAN: 2.23 (0.03 J/m² higher) and 2.49 (0.10 J/m² higher).", "r²SCAN": 3.1, "PBEsol": 2.97, "LAK": 3.17}], "agreement": {"margin": 0.02, "all methods": {"on_each_member's_sign": {"agree": 3, "disagree": 0}, "on_each_pair's_order": {"agree": 3, "disagree": 0}}, "PBEsol against r²SCAN": {"on_each_member's_sign": {"agree": 3, "disagree": 0}, "on_each_pair's_order": {"agree": 3, "disagree": 0}, "mean_difference": -0.0867, "mean_absolute_difference_as_percent_of_the_mean_size": 3.6, "mean_absolute_difference_in_changes_between_members_as_percent_of_their_mean_size": 8.6}, "LAK against r²SCAN": {"on_each_member's_sign": {"agree": 3, "disagree": 0}, "on_each_pair's_order": {"agree": 3, "disagree": 0}, "mean_difference": 0.0433, "mean_absolute_difference_as_percent_of_the_mean_size": 1.8, "mean_absolute_difference_in_changes_between_members_as_percent_of_their_mean_size": 4.3}}}, {"quantity": "the least work of separation that was found, with the foreign atoms free to take either face, in J/m²", "methods_and_checks": ["Plane-wave DFT, at 0 K, with the other methods as single points. A join with foreign atoms is in the lowest form that was found with the conductors' faces free to rearrange, and not as a process would leave it. Leads of one conductor are aligned or twinned, so their clean join has no ordinary grain boundary and little or no resistance, whereas two conductors' has its own. Its values can differ twofold between nearly tied forms, or between repeats. The work of separation is the least that was found for a cut at the join, with the foreign atoms free to take any place on either face, so a fast crack may need more. The leads' atoms only relax after each such move, though that can rebuild a face. None comes from or goes to the bulk on parting, so the faces keep any vacancies of the join. Works of adhesion missed our lab check, on 12 similar pairs, nearly all with Cu. Clean cells at 0 K differed from the measurements, most of which were made hot, by 99% of their size on average (10 too high)."], "members": [{"member": "about 3 N atoms per nm²", "note": "It has 3.5 per nm². From the bottom up, the repeat's layers of atoms around the N are 9 Al + 3 Sc / 9 Al + 3 Sc / 3 N / 9 Al + 3 Sc / 9 Al + 3 Sc, with 2.4, 1.3, 1.1 and 2.4 Å between their mean heights. The plane there that the fewest bonds between the leads' atoms cross has 97% as many as in the lower crystal, counting a bond as fading from 2.98 to 3.32 Å.", "r²SCAN": 2.43, "PBEsol": 2.64, "RPBE": 1.95}, {"member": "about 7.5 N atoms per nm²", "note": "It has 8.1 per nm². From the bottom up, the repeat's layers of atoms around the N are 9 Al + 3 Sc / 9 Al + 3 Sc / 7 N / 9 Al + 3 Sc / 9 Al + 3 Sc, with 2.4, 1.2, 1.2 and 2.4 Å between their mean heights. The plane there that the fewest bonds between the leads' atoms cross has 92% as many as in the lower crystal, counting a bond as fading from 2.98 to 3.32 Å. On parting, 2 Al + 1 Sc of the leads moved by over 1 Å (up to 3.0), and the work includes whatever that rebuilding gains.", "r²SCAN": 2.44, "PBEsol": 2.76, "RPBE": 1.91}, {"member": "about 12 N atoms per nm²", "note": "It has 11.5 per nm². From the bottom up, the repeat's layers of atoms around the N are 9 Al + 3 Sc / 9 Al + 3 Sc / 9 N / 9 Al + 3 Sc / 1 N / 9 Al + 3 Sc / 9 Al + 3 Sc, with 2.4, 1.3, 1.3, 1.1, 1.3 and 2.4 Å between their mean heights. The plane there that the fewest bonds between the leads' atoms cross has 62% as many as in the lower crystal, counting a bond as fading from 2.98 to 3.32 Å. On parting, 1 Al of the leads moved by over 1 Å (up to 1.8), and the work includes whatever that rebuilding gains.", "r²SCAN": 2.34, "PBEsol": 2.57, "RPBE": 1.89}], "agreement": {"margin": 0.05, "all methods": {"on_each_member's_sign": {"agree": 3, "disagree": 0}, "on_each_pair's_order": {"agree": 1, "disagree": 0, "too_close_to_tell": 2}}, "PBEsol against r²SCAN": {"on_each_member's_sign": {"agree": 3, "disagree": 0}, "on_each_pair's_order": {"agree": 2, "disagree": 0, "too_close_to_tell": 1}, "mean_difference": 0.253, "mean_absolute_difference_as_percent_of_the_mean_size": 10.5, "mean_absolute_difference_in_changes_between_members_as_percent_of_their_mean_size": 110.0}, "RPBE against r²SCAN": {"on_each_member's_sign": {"agree": 3, "disagree": 0}, "on_each_pair's_order": {"agree": 1, "disagree": 0, "too_close_to_tell": 2}, "mean_difference": -0.487, "mean_absolute_difference_as_percent_of_the_mean_size": 20.2, "mean_absolute_difference_in_changes_between_members_as_percent_of_their_mean_size": 80.0}}}]}